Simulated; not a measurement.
{"formula": "Th(SO4)(TeO3)", "space_group": "P2_1/c", "property": "infrared spectrum", "method": {"name": "r²SCAN+rVV10, from the harmonic vibrations at Γ and the Born charges, with the response to a field in r²SCAN", "program": "dft", "known_error": "In our tests of r²SCAN on 200 measured infrared and Raman lines of 41 crystals, half of the frequencies were within 1.6% and nine in ten within 7%, soft ones worst, but no intensity was compared with a measurement."}, "notes": ["By symmetry, the optical modes are 30Ag + 30Bg, seen in Raman spectra alone; and 29Au + 28Bu, seen in infrared spectra alone.", "Only a few kinds of bond are examined in naming a mode's motion, so it may also stretch others.", "The lines are at their harmonic, transverse frequencies. Stability away from Γ wasn't calculated. Intensities are areas, averaged over directions and for a mole of the formula as it's written. A relative one has the largest as 100, and is null where symmetry forbids the line. Brackets give the direction of the field that is absorbed. Only the main shares of the kinetic energy are given.", "The values leave out spin–orbit coupling.", "The remaining notes are on the crystal's structure and ground state.", "The gap in r²SCAN+rVV10 is typically 20 to 30% too narrow, by our tests."], "caution": "Some of these results are doubtful; see the notes after them.", "values": {"infrared_active_lines": 57, "strongest_line_cm-1": 1102, "its_intensity_km_per_mol": 1156, "total_intensity_km_per_mol": 8392, "highest_polar_longitudinal_frequency_cm-1": 1263, "lines": [{"frequency_cm-1": 43, "symmetry": "Ag", "relative_intensity": null, "raman_active": true, "kinetic_energy": "Th 52%, Te 27%, O 16%"}, {"frequency_cm-1": 51, "symmetry": "Au (∥ b)", "relative_intensity": 0, "raman_active": false, "kinetic_energy": "Th 42%, Te 31%, O 21%"}, {"frequency_cm-1": 56, "symmetry": "Ag", "relative_intensity": null, "raman_active": true, "kinetic_energy": "Th 55%, Te 26%, O 16%"}, {"frequency_cm-1": 64, "symmetry": "Au (∥ b)", "relative_intensity": 0, "raman_active": false, "kinetic_energy": "Th 51%, Te 28%, O 17%"}, {"frequency_cm-1": 72, "symmetry": "Bg", "relative_intensity": null, "raman_active": true, "kinetic_energy": "Th 46%, Te 37%"}, {"frequency_cm-1": 85, "symmetry": "Bg", "relative_intensity": null, "raman_active": true, "kinetic_energy": "Th 71%, O 20%"}, {"frequency_cm-1": 92, "symmetry": "Bg", "relative_intensity": null, "raman_active": true, "kinetic_energy": "Th 54%, Te 28%"}, {"frequency_cm-1": 100, "symmetry": "Bu (⊥ b)", "relative_intensity": 3, "raman_active": false, "kinetic_energy": "O 53%, Th 39%"}, {"frequency_cm-1": 102, "symmetry": "Ag", "relative_intensity": null, "raman_active": true, "kinetic_energy": "Th 44%, Te 36%, O 17%"}, {"frequency_cm-1": 107, "symmetry": "Au (∥ b)", "relative_intensity": 5, "raman_active": false, "kinetic_energy": "O 42%, Te 28%, Th 26%"}, {"frequency_cm-1": 108, "symmetry": "Bu (⊥ b)", "relative_intensity": 6, "raman_active": false, "kinetic_energy": "O 45%, Th 43%"}, {"frequency_cm-1": 109, "symmetry": "Ag", "relative_intensity": null, "raman_active": true, "kinetic_energy": "O 84%", "motion": "turns SO₄ groups"}, {"frequency_cm-1": 112, "symmetry": "Bg", "relative_intensity": null, "raman_active": true, "kinetic_energy": "Te 45%, O 37%"}, {"frequency_cm-1": 112, "symmetry": "Au (∥ b)", "relative_intensity": 0, "raman_active": false, "kinetic_energy": "O 66%, Th 21%"}, {"frequency_cm-1": 118, "symmetry": "Bg", "relative_intensity": null, "raman_active": true, "kinetic_energy": "O 57%, Te 18%"}, {"frequency_cm-1": 126, "symmetry": "Bu (⊥ b)", "relative_intensity": 0, "raman_active": false, "kinetic_energy": "Te 78%, O 16%", "motion": "shifts TeO₃ groups"}, {"frequency_cm-1": 127, "symmetry": "Au (∥ b)", "relative_intensity": 0, "raman_active": false, "kinetic_energy": "Te 54%, O 23%, Th 21%"}, {"frequency_cm-1": 131, "symmetry": "Bg", "relative_intensity": null, "raman_active": true, "kinetic_energy": "O 79%"}, {"frequency_cm-1": 133, "symmetry": "Ag", "relative_intensity": null, "raman_active": true, "kinetic_energy": "O 67%"}, {"frequency_cm-1": 134, "symmetry": "Au (∥ b)", "relative_intensity": 14, "raman_active": false, "kinetic_energy": "O 65%, Th 20%"}, {"frequency_cm-1": 135, "symmetry": "Bg", "relative_intensity": null, "raman_active": true, "kinetic_energy": "O 48%, Te 33%, Th 18%"}, {"frequency_cm-1": 140, "symmetry": "Ag", "relative_intensity": null, "raman_active": true, "kinetic_energy": "O 64%, Te 19%, S 16%", "motion": "shifts SO₄ groups"}, {"frequency_cm-1": 142, "symmetry": "Bu (⊥ b)", "relative_intensity": 3, "raman_active": false, "kinetic_energy": "O 66%, S 17%, Te 16%", "motion": "shifts SO₄ groups"}, {"frequency_cm-1": 143, "symmetry": "Au (∥ b)", "relative_intensity": 0, "raman_active": false, "kinetic_energy": "O 73%"}, {"frequency_cm-1": 146, "symmetry": "Bu (⊥ b)", "relative_intensity": 14, "raman_active": false, "kinetic_energy": "O 66%, S 16%"}, {"frequency_cm-1": 147, "symmetry": "Bg", "relative_intensity": null, "raman_active": true, "kinetic_energy": "O 49%, Te 30%"}, {"frequency_cm-1": 153, "symmetry": "Ag", "relative_intensity": null, "raman_active": true, "kinetic_energy": "O 36%, Th 31%, Te 26%"}, {"frequency_cm-1": 154, "symmetry": "Bu (⊥ b)", "relative_intensity": 6, "raman_active": false, "kinetic_energy": "O 45%, Th 28%, Te 23%"}, {"frequency_cm-1": 158, "symmetry": "Ag", "relative_intensity": null, "raman_active": true, "kinetic_energy": "O 44%, Th 38%"}, {"frequency_cm-1": 159, "symmetry": "Bu (⊥ b)", "relative_intensity": 9, "raman_active": false, "kinetic_energy": "O 65%, Th 18%"}, {"frequency_cm-1": 162, "symmetry": "Au (∥ b)", "relative_intensity": 0, "raman_active": false, "kinetic_energy": "O 61%, Te 20%, S 18%", "motion": "shifts SO₄ groups"}, {"frequency_cm-1": 164, "symmetry": "Bg", "relative_intensity": null, "raman_active": true, "kinetic_energy": "O 60%"}, {"frequency_cm-1": 165, "symmetry": "Au (∥ b)", "relative_intensity": 1, "raman_active": false, "kinetic_energy": "O 71%"}, {"frequency_cm-1": 166, "symmetry": "Ag", "relative_intensity": null, "raman_active": true, "kinetic_energy": "O 41%, Te 31%, Th 27%"}, {"frequency_cm-1": 171, "symmetry": "Ag", "relative_intensity": null, "raman_active": true, "kinetic_energy": "O 75%, Te 16%"}, {"frequency_cm-1": 172, "symmetry": "Bu (⊥ b)", "relative_intensity": 7, "raman_active": false, "kinetic_energy": "O 75%"}, {"frequency_cm-1": 178, "symmetry": "Bg", "relative_intensity": null, "raman_active": true, "kinetic_energy": "O 73%"}, {"frequency_cm-1": 182, "symmetry": "Au (∥ b)", "relative_intensity": 0, "raman_active": false, "kinetic_energy": "O 54%, Th 21%, Te 17%"}, {"frequency_cm-1": 185, "symmetry": "Bg", "relative_intensity": null, "raman_active": true, "kinetic_energy": "O 71%"}, {"frequency_cm-1": 190, "symmetry": "Bu (⊥ b)", "relative_intensity": 10, "raman_active": false, "kinetic_energy": "O 70%, S 16%", "motion": "stretches Th–O"}, {"frequency_cm-1": 194, "symmetry": "Ag", "relative_intensity": null, "raman_active": true, "kinetic_energy": "O 80%", "motion": "turns SO₄ groups"}, {"frequency_cm-1": 202, "symmetry": "Bu (⊥ b)", "relative_intensity": 1, "raman_active": false, "kinetic_energy": "O 77%"}, {"frequency_cm-1": 208, "symmetry": "Ag", "relative_intensity": null, "raman_active": true, "kinetic_energy": "O 78%, S 17%"}, {"frequency_cm-1": 211, "symmetry": "Au (∥ b)", "relative_intensity": 1, "raman_active": false, "kinetic_energy": "O 66%, Te 21%", "motion": "turns TeO₃ groups"}, {"frequency_cm-1": 212, "symmetry": "Ag", "relative_intensity": null, "raman_active": true, "kinetic_energy": "O 44%, Te 39%, Th 16%"}, {"frequency_cm-1": 218, "symmetry": "Bg", "relative_intensity": null, "raman_active": true, "kinetic_energy": "O 72%, Te 17%"}, {"frequency_cm-1": 218, "symmetry": "Bu (⊥ b)", "relative_intensity": 0, "raman_active": false, "kinetic_energy": "O 42%, Te 35%, Th 20%"}, {"frequency_cm-1": 225, "symmetry": "Au (∥ b)", "relative_intensity": 1, "raman_active": false, "kinetic_energy": "O 92%", "motion": "turns SO₄ groups"}, {"frequency_cm-1": 226, "symmetry": "Bg", "relative_intensity": null, "raman_active": true, "kinetic_energy": "O 74%"}, {"frequency_cm-1": 254, "symmetry": "Ag", "relative_intensity": null, "raman_active": true, "kinetic_energy": "O 95%", "motion": "turns TeO₃ groups"}, {"frequency_cm-1": 255, "symmetry": "Bu (⊥ b)", "relative_intensity": 2, "raman_active": false, "kinetic_energy": "O 97%", "motion": "turns TeO₃ groups"}, {"frequency_cm-1": 255, "symmetry": "Au (∥ b)", "relative_intensity": 1, "raman_active": false, "kinetic_energy": "O 84%", "motion": "turns TeO₃ groups"}, {"frequency_cm-1": 265, "symmetry": "Bg", "relative_intensity": null, "raman_active": true, "kinetic_energy": "O 80%"}, {"frequency_cm-1": 299, "symmetry": "Bu (⊥ b)", "relative_intensity": 0, "raman_active": false, "kinetic_energy": "O 88%", "motion": "turns TeO₃ groups"}, {"frequency_cm-1": 307, "symmetry": "Ag", "relative_intensity": null, "raman_active": true, "kinetic_energy": "O 89%", "motion": "turns TeO₃ groups"}, {"frequency_cm-1": 324, "symmetry": "Ag", "relative_intensity": null, "raman_active": true, "kinetic_energy": "O 95%", "motion": "bends TeO₃ groups"}, {"frequency_cm-1": 326, "symmetry": "Bu (⊥ b)", "relative_intensity": 24, "raman_active": false, "kinetic_energy": "O 95%", "motion": "bends TeO₃ groups"}, {"frequency_cm-1": 339, "symmetry": "Au (∥ b)", "relative_intensity": 9, "raman_active": false, "kinetic_energy": "O 98%", "motion": "turns TeO₃ groups"}, {"frequency_cm-1": 340, "symmetry": "Bg", "relative_intensity": null, "raman_active": true, "kinetic_energy": "O 94%", "motion": "bends TeO₃ groups"}, {"frequency_cm-1": 349, "symmetry": "Au (∥ b)", "relative_intensity": 2, "raman_active": false, "kinetic_energy": "O 83%, Te 16%", "motion": "bends TeO₃ groups"}, {"frequency_cm-1": 366, "symmetry": "Au (∥ b)", "relative_intensity": 27, "raman_active": false, "kinetic_energy": "O 93%", "motion": "bends TeO₃ groups"}, {"frequency_cm-1": 373, "symmetry": "Bg", "relative_intensity": null, "raman_active": true, "kinetic_energy": "O 95%", "motion": "turns TeO₃ groups"}, {"frequency_cm-1": 384, "symmetry": "Bu (⊥ b)", "relative_intensity": 17, "raman_active": false, "kinetic_energy": "O 89%", "motion": "bends TeO₃ groups"}, {"frequency_cm-1": 404, "symmetry": "Bg", "relative_intensity": null, "raman_active": true, "kinetic_energy": "O 91%", "motion": "bends TeO₃ groups"}, {"frequency_cm-1": 405, "symmetry": "Ag", "relative_intensity": null, "raman_active": true, "kinetic_energy": "O 90%", "motion": "bends TeO₃ groups"}, {"frequency_cm-1": 417, "symmetry": "Ag", "relative_intensity": null, "raman_active": true, "kinetic_energy": "O 99%", "motion": "bends SO₄ groups"}, {"frequency_cm-1": 419, "symmetry": "Bu (⊥ b)", "relative_intensity": 0, "raman_active": false, "kinetic_energy": "O 99%", "motion": "bends SO₄ groups"}, {"frequency_cm-1": 433, "symmetry": "Au (∥ b)", "relative_intensity": 0, "raman_active": false, "kinetic_energy": "O 100%", "motion": "bends SO₄ groups"}, {"frequency_cm-1": 434, "symmetry": "Bg", "relative_intensity": null, "raman_active": true, "kinetic_energy": "O 99%", "motion": "bends SO₄ groups"}, {"frequency_cm-1": 457, "symmetry": "Bu (⊥ b)", "relative_intensity": 7, "raman_active": false, "kinetic_energy": "O 99%", "motion": "bends SO₄ groups"}, {"frequency_cm-1": 458, "symmetry": "Ag", "relative_intensity": null, "raman_active": true, "kinetic_energy": "O 99%", "motion": "bends SO₄ groups"}, {"frequency_cm-1": 461, "symmetry": "Ag", "relative_intensity": null, "raman_active": true, "kinetic_energy": "O 96%", "motion": "bends TeO₃ groups"}, {"frequency_cm-1": 467, "symmetry": "Au (∥ b)", "relative_intensity": 0, "raman_active": false, "kinetic_energy": "O 98%", "motion": "bends SO₄ groups"}, {"frequency_cm-1": 469, "symmetry": "Bg", "relative_intensity": null, "raman_active": true, "kinetic_energy": "O 98%", "motion": "bends SO₄ groups"}, {"frequency_cm-1": 481, "symmetry": "Bg", "relative_intensity": null, "raman_active": true, "kinetic_energy": "O 95%", "motion": "bends TeO₃ groups"}, {"frequency_cm-1": 487, "symmetry": "Bu (⊥ b)", "relative_intensity": 41, "raman_active": false, "kinetic_energy": "O 92%", "motion": "bends TeO₃ groups"}, {"frequency_cm-1": 497, "symmetry": "Au (∥ b)", "relative_intensity": 4, "raman_active": false, "kinetic_energy": "O 92%", "motion": "bends TeO₃ groups"}, {"frequency_cm-1": 581, "symmetry": "Au (∥ b)", "relative_intensity": 5, "raman_active": false, "kinetic_energy": "O 77%, S 22%", "motion": "bends SO₄ groups"}, {"frequency_cm-1": 582, "symmetry": "Bg", "relative_intensity": null, "raman_active": true, "kinetic_energy": "O 77%, S 23%", "motion": "bends SO₄ groups"}, {"frequency_cm-1": 584, "symmetry": "Ag", "relative_intensity": null, "raman_active": true, "kinetic_energy": "O 77%, S 23%", "motion": "bends SO₄ groups"}, {"frequency_cm-1": 586, "symmetry": "Bu (⊥ b)", "relative_intensity": 10, "raman_active": false, "kinetic_energy": "O 77%, S 22%", "motion": "bends SO₄ groups"}, {"frequency_cm-1": 594, "symmetry": "Au (∥ b)", "relative_intensity": 0, "raman_active": false, "kinetic_energy": "O 77%, S 22%", "motion": "bends SO₄ groups"}, {"frequency_cm-1": 595, "symmetry": "Bu (⊥ b)", "relative_intensity": 6, "raman_active": false, "kinetic_energy": "O 79%, S 21%", "motion": "bends SO₄ groups"}, {"frequency_cm-1": 596, "symmetry": "Bg", "relative_intensity": null, "raman_active": true, "kinetic_energy": "O 78%, S 21%", "motion": "bends SO₄ groups"}, {"frequency_cm-1": 596, "symmetry": "Ag", "relative_intensity": null, "raman_active": true, "kinetic_energy": "O 79%, S 21%", "motion": "bends SO₄ groups"}, {"frequency_cm-1": 614, "symmetry": "Au (∥ b)", "relative_intensity": 64, "raman_active": false, "kinetic_energy": "O 91%", "motion": "stretches Te–O antisymmetrically"}, {"frequency_cm-1": 636, "symmetry": "Bu (⊥ b)", "relative_intensity": 9, "raman_active": false, "kinetic_energy": "O 74%, S 25%", "motion": "bends SO₄ groups"}, {"frequency_cm-1": 643, "symmetry": "Au (∥ b)", "relative_intensity": 1, "raman_active": false, "kinetic_energy": "O 74%, S 25%", "motion": "bends SO₄ groups"}, {"frequency_cm-1": 643, "symmetry": "Ag", "relative_intensity": null, "raman_active": true, "kinetic_energy": "O 77%, S 21%", "motion": "bends SO₄ groups"}, {"frequency_cm-1": 645, "symmetry": "Ag", "relative_intensity": null, "raman_active": true, "kinetic_energy": "O 89%", "motion": "stretches Te–O antisymmetrically"}, {"frequency_cm-1": 648, "symmetry": "Bg", "relative_intensity": null, "raman_active": true, "kinetic_energy": "O 75%, S 24%", "motion": "bends SO₄ groups"}, {"frequency_cm-1": 655, "symmetry": "Bu (⊥ b)", "relative_intensity": 16, "raman_active": false, "kinetic_energy": "O 91%", "motion": "stretches Te–O antisymmetrically"}, {"frequency_cm-1": 679, "symmetry": "Bg", "relative_intensity": null, "raman_active": true, "kinetic_energy": "O 93%", "motion": "stretches Te–O antisymmetrically"}, {"frequency_cm-1": 687, "symmetry": "Ag", "relative_intensity": null, "raman_active": true, "kinetic_energy": "O 92%", "motion": "stretches Te–O antisymmetrically"}, {"frequency_cm-1": 690, "symmetry": "Bu (⊥ b)", "relative_intensity": 39, "raman_active": false, "kinetic_energy": "O 92%", "motion": "stretches Te–O antisymmetrically"}, {"frequency_cm-1": 697, "symmetry": "Bg", "relative_intensity": null, "raman_active": true, "kinetic_energy": "O 93%", "motion": "stretches Te–O antisymmetrically"}, {"frequency_cm-1": 705, "symmetry": "Au (∥ b)", "relative_intensity": 0, "raman_active": false, "kinetic_energy": "O 93%", "motion": "stretches Te–O"}, {"frequency_cm-1": 799, "symmetry": "Au (∥ b)", "relative_intensity": 0, "raman_active": false, "kinetic_energy": "O 93%", "motion": "stretches Te–O"}, {"frequency_cm-1": 802, "symmetry": "Bu (⊥ b)", "relative_intensity": 75, "raman_active": false, "kinetic_energy": "O 94%", "motion": "stretches Te–O"}, {"frequency_cm-1": 808, "symmetry": "Bg", "relative_intensity": null, "raman_active": true, "kinetic_energy": "O 94%", "motion": "stretches Te–O"}, {"frequency_cm-1": 810, "symmetry": "Ag", "relative_intensity": null, "raman_active": true, "kinetic_energy": "O 93%", "motion": "stretches Te–O symmetrically"}, {"frequency_cm-1": 971, "symmetry": "Au (∥ b)", "relative_intensity": 24, "raman_active": false, "kinetic_energy": "O 84%, S 16%", "motion": "stretches S–O"}, {"frequency_cm-1": 977, "symmetry": "Bu (⊥ b)", "relative_intensity": 14, "raman_active": false, "kinetic_energy": "O 90%", "motion": "stretches S–O"}, {"frequency_cm-1": 980, "symmetry": "Ag", "relative_intensity": null, "raman_active": true, "kinetic_energy": "O 90%", "motion": "stretches S–O"}, {"frequency_cm-1": 982, "symmetry": "Bg", "relative_intensity": null, "raman_active": true, "kinetic_energy": "O 95%", "motion": "stretches S–O"}, {"frequency_cm-1": 1004, "symmetry": "Au (∥ b)", "relative_intensity": 39, "raman_active": false, "kinetic_energy": "O 73%, S 27%", "motion": "stretches S–O"}, {"frequency_cm-1": 1024, "symmetry": "Ag", "relative_intensity": null, "raman_active": true, "kinetic_energy": "O 64%, S 36%", "motion": "stretches S–O antisymmetrically"}, {"frequency_cm-1": 1027, "symmetry": "Bu (⊥ b)", "relative_intensity": 6, "raman_active": false, "kinetic_energy": "O 65%, S 34%", "motion": "stretches S–O antisymmetrically"}, {"frequency_cm-1": 1031, "symmetry": "Bg", "relative_intensity": null, "raman_active": true, "kinetic_energy": "O 61%, S 38%", "motion": "stretches S–O antisymmetrically"}, {"frequency_cm-1": 1102, "symmetry": "Ag", "relative_intensity": null, "raman_active": true, "kinetic_energy": "O 58%, S 42%", "motion": "stretches S–O antisymmetrically"}, {"frequency_cm-1": 1102, "symmetry": "Bu (⊥ b)", "relative_intensity": 100, "raman_active": false, "kinetic_energy": "O 58%, S 42%", "motion": "stretches S–O antisymmetrically"}, {"frequency_cm-1": 1112, "symmetry": "Au (∥ b)", "relative_intensity": 0, "raman_active": false, "kinetic_energy": "O 58%, S 42%", "motion": "stretches S–O antisymmetrically"}, {"frequency_cm-1": 1114, "symmetry": "Bg", "relative_intensity": null, "raman_active": true, "kinetic_energy": "O 58%, S 42%", "motion": "stretches S–O antisymmetrically"}, {"frequency_cm-1": 1189, "symmetry": "Au (∥ b)", "relative_intensity": 13, "raman_active": false, "kinetic_energy": "O 56%, S 44%", "motion": "stretches S–O antisymmetrically"}, {"frequency_cm-1": 1192, "symmetry": "Bg", "relative_intensity": null, "raman_active": true, "kinetic_energy": "O 56%, S 44%", "motion": "stretches S–O antisymmetrically"}, {"frequency_cm-1": 1204, "symmetry": "Ag", "relative_intensity": null, "raman_active": true, "kinetic_energy": "O 56%, S 44%", "motion": "stretches S–O antisymmetrically"}, {"frequency_cm-1": 1213, "symmetry": "Bu (⊥ b)", "relative_intensity": 84, "raman_active": false, "kinetic_energy": "O 56%, S 44%", "motion": "stretches S–O antisymmetrically"}]}, "structure": {"cell": {"a": 7.453, "b": 13.799, "c": 5.649, "beta": 109.7}, "sites": [["Th", "4e", 0.0887, 0.1329, 0.4186], ["Te", "4e", 0.2424, 0.6266, 0.7728], ["S", "4e", 0.391, 0.1373, 0.1073], ["O", "4e", 0.0695, 0.7197, 0.8234], ["O", "4e", 0.0882, 0.585, 0.4598], ["O", "4e", 0.1386, 0.5412, 0.956], ["O", "4e", 0.2611, 0.218, 0.1331], ["O", "4e", 0.3217, 0.0977, 0.8508], ["O", "4e", 0.3705, 0.0646, 0.2922], ["O", "4e", 0.4144, 0.6728, 0.3246]], "relaxed_in": "r²SCAN+rVV10", "starting_structure": "a measured one from the Crystallography Open Database"}, "ground_state": {"method": "r²SCAN+rVV10", "program": "dft", "energy_above_hull_meV_per_atom": 0, "magnetic_order": "none"}, "notes_on_the_results": {"notes": ["The second strongest line, at 1213 cm⁻¹, is 84% as strong as the strongest, so a small error could make them change places.", "The Born charges, as means over directions and each element's atoms, are 5.78 for Th, 3.77 for Te, 4.02 for S and −1.94 for O. A line's dipole needn't follow from the mean Born charges, since their principal values run from −4.26 to −0.87 for O."]}, "run_times": {"this_property": ["r²SCAN+rVV10 finite-difference Γ-point phonons with their ground state (40 atoms, 24 k-points): 18 min on 16 vCPUs (Intel Xeon).", "r²SCAN DFPT permittivity and Born charges with their ground state (40 atoms, 24 k-points, further k-points of its own for the field's response): 45 s on 16 vCPUs (Intel Xeon).", "Together these used 5.0 vCPU-hours."]}}